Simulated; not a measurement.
{"formula": "Sc3SnN", "space_group": "Cmmm", "property": "Mössbauer parameters", "of": {"nucleus": "119Sn"}, "method": {"name": "r²SCAN", "program": "dft", "known_error": "In our tests its isomer shifts missed 27 measured ones by 0.12 mm/s on average, and its splittings were typically a quarter off, and too large for tin(II)."}, "notes": ["The parameters are for atoms at rest. Velocities are for the γ ray of 23.87 keV. The splitting has the sign of eQVzz, for the excited level's tabulated quadrupole moment Q of −132 mb (Stone, IAEA, INDC(NDS)-0833, 2021).", "The isomer shift is against CaSnO₃ or SnO₂, from the density at the nucleus by a straight line that is fitted to the measured shifts of 27 sites. How well it ranks similar crystals hasn't been tested.", "Spin–orbit coupling is left out, which can move the gradients at and beside Sn. In our tests it moved some heavy elements' by next to nothing, and Bi's in Bi₂Se₃ by over half."], "structure": {"cell": {"a": 6.253, "b": 13.197, "c": 4.356}, "sites": [["Sc", "4e", 0.25, 0.25, 0], ["Sc", "4g", 0.2373, 0, 0], ["Sc", "4j", 0, 0.1289, 0.5], ["Sn", "4j", 0, 0.3679, 0.5], ["N", "4i", 0, 0.128, 0]], "relaxed_in": "r²SCAN", "starting_structure": "a calculated one from the Alexandria database"}, "values": {"sites": {"Sn": {"isomer_shift_mm_per_s": 1.7, "quadrupole_splitting_mm_per_s": -0.59, "Vzz_1e21_V_per_m2": 6.94, "asymmetry": 0.4, "Vzz_axis": "along b (towards a neighbouring Sc)"}}}, "ground_state": {"method": "r²SCAN", "program": "dft", "energy_above_hull_meV_per_atom": 35, "magnetic_order": "none"}, "notes_on_the_results": {"notes": ["By Löwdin's projections, Sn's valence shell holds 1.42 s and 3.44 p electrons, of which the p orbital along the axis of Vzz holds 1.08 electrons, and the two across it 1.18 each on average. These counts move charge from anions to cations, so they compare only between sites with like neighbours, and to about 0.03 electron. In our tests an imbalance of under 0.2 electron followed the gradient poorly. In a few test crystals an s electron was worth about +3.6 mm/s of shift, and a p electron −0.4.", "The remaining notes are on the crystal's structure and ground state.", "The crystal lies 35 meV per atom above another structure of this formula, one from OQMD in space group Pm-3m."]}, "run_times": {"this_property": ["r²SCAN single point with electric field gradients, 2 runs (10 atoms): 10 s (1,080 k-points) and 15 s (2,240 k-points) on 16 vCPUs (AMD EPYC).", "r²SCAN single point (10 atoms, 504 k-points): 51 s on 4 vCPUs (Intel Xeon).", "Together these used 10 vCPU-minutes."]}}